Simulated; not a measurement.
{"formula": "K2CrSnBr6", "space_group": "P2_1/c", "property": "orbital make-up of the electronic states", "method": {"name": "r²SCAN+U+rVV10 (U = 1 eV on Cr), with Löwdin's projections of the states", "program": "our DFT code", "known_error": "In our tests on eleven compounds of Cr to Ni, VASP's U, which acts on other orbitals than our DFT code's, gave the d states 1 to 9 points more of the valence edge, in one made the lowest empty state another band's, and moved the d states' centre up by up to 0.4 eV and the anion's p down by up to 0.6 in the five where those were compared, while another choice of orbitals often changes a share by 10 to 60% of itself."}, "notes": ["Our DFT code projects the states on free atoms' orbitals, made orthogonal by Löwdin's method, and our own script averages over energy, so counts and shares are approximate.", "A shell's centre is the mean energy of the middle 80% of its filled states, over all its element's atoms, and its marks are the means around their 10% and 90% points. Its count includes its share of the bonds, so a formally empty shell has one too.", "Energies are from the valence-band top, and states are counted down to −17 eV. A shell may have gaps between its marks, so its centre is a mean and needn't be a level. Weight in a distant band can pull a mark far out, and the centre too.", "The U lowers the filled states of the shell that it acts on and raises the empty ones, so these figures depend on its size.", "The shares of the highest filled and the lowest empty state are means over any states that are degenerate with them. Those within 0.3 eV can differ, since a flatter band nearby can outweigh that state.", "The rest of the states lies in shells that aren't named, such as most elements' outer s, or in no orbital, as between the atoms. Most metals' empty p shells aren't projected on, so their neighbours' counts and shares take in part of that weight.", "These states are calculated without spin–orbit coupling, which would split Br 4p and Sn 5p.", "The remaining notes are on the crystal's structure and ground state.", "In our tests on five chlorides and bromides, the gap in r²SCAN with a U was up to 1.5 eV too narrow.", "r²SCAN+U+rVV10 can choose the wrong magnetic order, or give one to a crystal that really has none."], "caution": "The crystal's structure or ground state is in some doubt; see the notes after the results.", "values": {"filled_shells": {"K 3p": {"electrons_per_atom": 6.0, "centre_eV": -13.89, "lower_mark_eV": -14.0, "upper_mark_eV": -13.8}, "Cr 3d": {"electrons_per_atom": 4.6, "centre_eV": -2.52, "lower_mark_eV": -4.4, "upper_mark_eV": -0.9}, "Sn 5s": {"electrons_per_atom": 1.9, "centre_eV": -6.16, "lower_mark_eV": -8.4, "upper_mark_eV": -1.5}, "Sn 5p": {"electrons_per_atom": 1.5, "centre_eV": null, "lower_mark_eV": null, "upper_mark_eV": -3.0}, "Br 4p": {"electrons_per_atom": 5.5, "centre_eV": -3.39, "lower_mark_eV": -4.9, "upper_mark_eV": -2.3}}, "shares_within_0.3_eV_of_the_valence_band_top_percent": {"Cr 3d": 46, "Br 4p": 40, "Sn 5s": 8, "Sn 5p": 2, "the rest": 4}, "shares_within_0.3_eV_of_the_conduction_band_bottom_percent": {"Cr 3d": 64, "Br 4p": 18, "Sn 5p": 10, "Sn 5s": 1, "the rest": 7}, "shares_of_the_highest_filled_state_percent": {"Br 4p": 44, "Cr 3d": 44, "Sn 5s": 9, "the rest": 3}, "shares_of_the_lowest_empty_state_percent": {"Cr 3d": 66, "Br 4p": 13, "Sn 5p": 13, "the rest": 8}, "other_spins_edge_below_the_valence_band_top_eV": 1.34, "other_spins_edge_above_the_conduction_band_bottom_eV": 1.58, "top_and_bottom_have_opposite_spins": false}, "structure": {"cell": {"a": 7.367, "b": 7.975, "c": 12.963, "beta": 125.85}, "sites": [["K", "4e", 0.2162, 0.0903, 0.7512], ["Cr", "2a", 0, 0, 0], ["Sn", "2d", 0.5, 0, 0.5], ["Br", "4e", 0.1211, 0.1995, 0.4461], ["Br", "4e", 0.2531, 0.6801, 0.4521], ["Br", "4e", 0.3408, 0.0234, 0.2311]], "relaxed_in": "r²SCAN+U+rVV10 (U = 1 eV on Cr)", "starting_structure": "a calculated one from the Alexandria database"}, "ground_state": {"method": "r²SCAN+U+rVV10", "program": "our DFT code", "energy_above_hull_meV_per_atom": 29, "magnetic_order": "ferromagnetic", "kind_of_order_is_decided_in_this_method": false}, "notes_on_the_results": {"notes": ["Part of Sn 5p lies far down, among the s bands, which pull its lower mark down to −15.6 eV, and can pull its centre too, which comes out at −5.64 eV, so neither is given as a value.", "The highest energy at which K 3p holds most of the states is −13.82 eV, and the next band begins 5.85 eV above that.", "The remaining notes are on the crystal's structure and ground state.", "The magnetic order is undecided, since the lowest states are too close to rank with confidence. The spins lie 7.4 Å or more apart and hardly couple, so they would be paramagnetic at all but the lowest temperatures.", "The gap depends on the order: in r²SCAN+U+rVV10 and on the same k-points, another state, with opposed spins and no net moment, has a gap that is 0.22 eV wider.", "The electrons with a U may settle in several states, and this is the lowest that a search found in this cell."]}, "run_times": {"this_property": ["Our DFT code, r²SCAN+U+rVV10 single point with density of states (20 atoms, 48 k-points, 336-point k-mesh for the density of states, spin-polarised): 4.6 min on 16 vCPUs (Intel Xeon)."]}}